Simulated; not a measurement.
{"title": "Selective deposition: MoCl₅ [molybdenum pentachloride] on a layer of the inhibitor SiMe₂(tBu)(NMe₂) [(tert-butyl)(dimethylamino)dimethylsilane] on bare Mo(110)", "layer": {"each_molecule_binds_by": "SiMe₂(tBu)(NMe₂) → SiC₈H₂₀N* + ½ H₂", "molecules_in_the_full_cell": 3, "molecules_per_nm2": 2.0, "note": "The layer is taken as given here, whether or not it would form and last at a process's temperature."}, "notation": "A star marks what is bound to the surface, and an inhibitor's group is written as its formula in square brackets.", "series": [{"series": "Selective deposition: MoCl₅ [molybdenum pentachloride] on a layer of SiMe₂(tBu)(NMe₂) [(tert-butyl)(dimethylamino)dimethylsilane] on each surface", "what_changes": "the surface"}, {"series": "Selective deposition: each precursor on a layer of SiMe₂(tBu)(NMe₂) [(tert-butyl)(dimethylamino)dimethylsilane] on bare Mo(110)", "what_changes": "the precursor"}, {"series": "Selective deposition: MoCl₅ [molybdenum pentachloride] on a layer of each inhibitor on bare Mo(110)", "what_changes": "the inhibitor"}], "method": {"slab": "The slab was cut from the bulk crystal, with 4 atomic layers. The lowest 2 are held at the bulk's places. Its pattern was then repeated in a wider cell. Learned potentials proposed the layer's packing. For this record DFT relaxed all but the 44 held atoms of the slab's 178 (Mo₈₈Si₃C₂₄H₆₀N₃), in a periodic cell of 12.96 by 13.34 Å at 117° (1.54 nm²) that is 27.5 Å high. Those atoms and that height are the full layer's.", "dft": "Plane-wave PAW DFT, with a cutoff of 510 eV (around which the plane waves fade out), a 2×2 mesh of k-points shifted from Γ by 0.5 and 0.5 of a step, Gaussian smearing of 0.2 eV and a dipole correction. Each gas is one molecule in a box, at the same cutoff. Structures were converged on r²SCAN+rVV10's own forces, to 0.05 eV/Å, or at worst 0.1, unless a doubt says otherwise, by our optimiser, in which a learned potential only chooses the next point. Each energy is then a single point with a search for lower electronic states, magnetic ones included. The values in optB88-vdW and rev-vdW-DF2 are such single points on r²SCAN+rVV10's structures, and not those methods' own minima or saddles.", "search": "The structures were proposed by the potential PET-MAD (PET-MAD-S 1.6, learned from r²SCAN without spin), with D3(BJ) added. For binding, the whole precursor was dropped on the layer from up to 32 starts, and the lowest were briefly annealed with the layer. A reaction's own start counts as bound too, unless the potential's way in to it has a hump that would hinder it. A lower start behind such a hump is noted, or listed as a reaction if it binds by over 1.8 eV. Each search's energies count from the lowest, in DFT, of a few forms of the layer alone, among them any lower one that it had itself made. These reactions were searched, unless a note says otherwise: the sort that is fastest on the clean face and up to two others, at the roomiest places that the layer leaves, and the likeliest of a few sorts of attack on the inhibitor. For each, the precursor was lowered into the layer from up to 32 starts, held with its bonds half made, and annealed. The lowest structures were climbed to saddles, or scanned along those bonds. Where the top was low, the precursor was also drawn back out by stages, to look for a higher point on its way in. DFT then converged the best path's top and its products, but didn't follow the path between them. A saddle has a negative curvature in DFT along the reacting bonds, and may have soft unstable motions besides. Where none was reached, the top is a structure that springs held, without the springs' energy, which can lie above or below the true saddle. Where the way in has a top too, the values are for the one whose free energy at 500 K is estimated to be higher, and each rate takes whichever is higher by its own method and temperature. A second learned potential also annealed some of the best structures, and its structure is used where DFT found that clearly lower. A lower pose or path, or another reaction altogether, may exist.", "warnings": "The optimiser's points go through the program's interface for dynamics, which can warn of a trajectory's energy whenever the search jumps to an unrelated structure. A real change of electronic state at a given structure shows against its single point, and is then listed as a doubt.", "states": "All of these are r²SCAN+rVV10's, unless a key names another method. An atom's number is its place in the cell, and a bonded neighbour is any atom within about 1.3 times the sum of the covalent radii, which at a saddle can be a mere contact. Energies count from the surface before the step, with any arriving gas far away. Atoms' moments are Hirshfeld's. The dipole is the whole cell's, and is positive where its positive end is on top. The room above a site is the mean distance to the inhibitors' nearest heavy atom from points 1.5, 3 and 4.5 Å above it, each counted up to 6 Å. Positions are those of the precursor and the atoms that hold it, with the vacuum along +z.", "rates": "Rates are by transition-state theory, from each named method's energies on r²SCAN+rVV10's structures, with a value for each temperature. The spread is the range of the methods' logarithms. rev-vdW-DF2 and optB88-vdW are close kin, so their agreement shows little. Gases are ideal, with their translation, rigid rotation, symmetry number and spin. Vibrations from the clean face are r²SCAN+rVV10's harmonic ones for the same sort of state without the inhibitor, so they leave out any entropy that crowding takes. Estimated vibrations come from a rule of ours, which turns a gas's rigid motions into soft vibrations and is fitted to calculated ones, so their prefactors are only typical ones. On 919 calculated states, most of them outside that fit, it misses the free energy's thermal part by 12% on average (about 13-fold in a rate at 280 °C), and by far more with bulky ligands, so it's shifted to match a like calculated state where there is one. Every site is taken to cover 0.2 nm², to match the calculated one, to ignore its neighbours and to trap each molecule that strikes it while it's empty. Desorption follows from that by detailed balance. “At once” marks a constant over kT/h, about 10¹³ s⁻¹, where this theory fails and no spread is given. A reaction's rate is how fast an unreacted site is converted for good, if that were its only reaction. A product can fall back until its by-product leaves, or until a further step uses it up, which is assumed to take a second. Only the time that a site spends unreacted is counted, so a rate can exceed that step's. A reaction with no barrier, whose product lies below the bound molecule, is taken straight from the gas, with no wait as that molecule, so its rate is an upper limit. The rate includes the wait for a molecule, so it can't exceed the collisions, and methods that all reach that limit may still differ on the barrier. Tunnelling, other conformers and a weakly bound molecule's free gliding are left out, so the spread isn't the whole error. These are single steps on an ideal face, and not rates of growth."}, "known_errors": ["This method's transition states missed our check against measurements: r²SCAN+rVV10 put 18 of 19, mostly of small molecules on silicon and metals, lower against the gas than experiments do, and was off by 0.38 eV on average (76% of their mean size, or 3.7 decades in a rate at 250 °C), and rev-vdW-DF2 by 0.30 eV (59%). A second check judged r²SCAN+rVV10's mean errors by pass marks that we fixed beforehand. Its measurements are mostly of small molecules, and its desorptions mostly of weakly bound ones, near 200 K. The 55 free-energy barriers to desorption from metals were 22% off, mostly too high, which passes, but is no better than guessing one value for all (rev-vdW-DF2 was 30% off, mostly too low, and misses). Without Au and Ag r²SCAN+rVV10's error is 32%, which would miss. The 31 on bare oxides and graphite were 18% off, which passes (rev-vdW-DF2 was 29% off, and misses). The 20 prefactors of desorption were 1.5 decades off, mostly too high, which only just passes, but is no better than guessing one value for all. The 16 free-energy barriers to a first reaction on metals were 26% off, mostly too low, which misses (rev-vdW-DF2 was 26% off, mostly too low, and misses). The 14 free-energy barriers to a layer's decomposition on metals were 51% off, mostly too high, which misses, and is no better than guessing one value for all (rev-vdW-DF2 was 50% off, and misses). The worst was four times too high, in a perfect layer that left its fragments no free site, and 3 more layers gave no value. The 10 chances that a precursor reacts at a collision were 4.2 decades off, too high in 8, which misses, and is no better than guessing one value for all (rev-vdW-DF2 was 4.0 decades off, too high in 8, and misses). About half of those references are our estimates from the dose that saturates a face, whereas the calculation is for its best site. The 12 chances that H₂ or CH₄ reacts at a collision with a metal were 1.6 decades off, too high in 12, which passes (rev-vdW-DF2 was 1.0 decades off, too high in 10, and passes). The 43 full layers' densities were 27% off, which misses. On metals the outcome was right for 42 of 43 molecules that react on heating, and 18 of 27 that leave whole, which misses. Another 5 of its slowest cases hadn't ended. No rate was checked for a precursor of Mo, Ru or Hf, on a native oxide, or for any precursor on a layer.", "The layer is one packing in a small periodic cell, on an ideal slab, and a missing molecule repeats in every cell. A real layer has a range of gaps, and boundaries and dirt, and can spread aside to make room. A co-reactant can also change it, as by hydrolysing a silane's remaining ligands. So these numbers don't say whether a real film grows. No barrier in a layer has been checked against a measurement.", "Forty cases on layers were searched again, from another seed and with twice the effort. In r²SCAN+rVV10, 76 bound states moved by 0.06 eV on average (5% of the binding), and three were lower by 0.2 to 0.9 eV. 126 reactions' tops moved by 0.15 eV (13% of their mean distance from the gas's level): 12 were lower by 0.2 to 1.3 eV, and 14 higher by 0.2 to 1.0. So the fastest rate at 250 °C moved over a hundredfold on 17 of 75 faces. Both searches share their potentials and their rules for sites, and can miss the same path.", "Outside the rates, energies are electronic ones, extrapolated to no smearing, with no zero-point, thermal or entropy terms and no spin–orbit coupling. They hold for this slab and coverage, and the slab's size wasn't varied for this case.", "These are calculated steps on ideal slabs, and no forecast of whether or where a film grows, even where the methods agree. A rule that we built on such steps called 22 of 50 published cases of selective deposition rightly (44%), where always saying “no selectivity” gets 25."], "on_the_full_layer": {"the_layer_alone": {"room_above_the_roomiest_site_Å": 2.8, "work_function_eV": 2.81, "dipole_e_Å": 1.75}, "binding": {"value": {"quantity": "adsorption energy of the whole precursor, which is negative where it binds", "eV": {"r²SCAN+rVV10": -3.67, "optB88-vdW": -3.08, "rev-vdW-DF2": -2.74}, "agreement": "The slab's 3 methods with dispersion agree on the sign, and span 0.93 eV, or 25% of r²SCAN+rVV10's value."}, "held_by": "bonding of its Cl to the face's Mo", "shortest_distances_Å": {"its Cl to the face's Mo": 2.51}, "height_of_its_Mo_above_the_undisturbed_layer's_highest_heavy_atom_Å": -1.7, "bader_charge_of_the_bound_molecule_e": -1.55}, "reactions": [{"sort": "scission of its Mo–Cl bond", "equation": "MoCl₅ → MoCl₄* + Cl*"}, {"sort": "the reaction of a pose as DFT relaxed it", "equation": "MoCl₅ → its products* (Mo–Cl parted)", "outcome": "A pose that the learned potential had reached from the gas, with springs keeping the precursor whole, reacted as DFT relaxed it. No barrier before that pose was searched for.", "doubts": ["Some of these results are doubtful; see the notes after them."], "values": [{"quantity": "reaction energy with all the products on the surface, from the layer and the gas apart", "eV": {"r²SCAN+rVV10": -5.28, "optB88-vdW": -4.9, "rev-vdW-DF2": -4.8}, "agreement": "The slab's 3 methods with dispersion agree on the sign, and span 0.48 eV, or 9% of r²SCAN+rVV10's value."}], "states": [{"state": "the products on the surface", "energy_eV": -5.28, "height_of_its_Mo_above_the_undisturbed_layer's_highest_heavy_atom_Å": -3.8, "bonded_neighbours_Å": {"Mo179": "Cl182 2.39, Cl183 2.43, Cl181 2.50, Cl184 2.55, Mo70 2.49, Mo74 2.61, Mo73 2.76"}, "bader_charges_e": {"Mo179": 0.9}, "work_function_eV": 3.69, "dipole_e_Å": 0.97}], "positions_Å": {"the products on the surface": "Mo67 6.16 6.55 12.59; Mo69 3.81 8.64 12.60; Mo70 3.38 5.87 12.77; Mo73 1.15 8.05 12.78; Mo74 0.72 5.30 12.57; Mo75 5.76 3.79 12.58; Mo78 -1.52 7.48 12.56; Mo85 0.30 2.66 12.61; Mo179 1.87 6.22 14.72; Cl180 5.18 5.34 14.49; Cl181 -0.29 7.48 14.83; Cl182 2.78 5.48 16.80; Cl183 2.67 8.51 14.85; Cl184 0.45 4.12 14.80"}, "notes_on_the_results": {"doubts": ["The search moved inhibitors by up to 2.3 Å across the face, and the energies include that. No barrier to those moves was calculated, so the layer may block more than this shows."]}}], "not_searched": ["No further reaction was searched, since in the learned potential the precursor reacts freely with the face itself."], "note_on_the_rates": "The bound precursor hardly leaves at these temperatures, so its metal is taken up however slowly it then reacts.", "rates": {"celsius": [250, 400, 550], "gas_pressure_Pa": 10, "log10_collisions_with_a_site_per_second": [4.1, 4.1, 4.0], "the_whole_molecule": {"vibrations": "estimated", "entropy_of_adsorption_J_per_mol_K_at_400_C_and_1_bar": -195, "desorption": {"log10_prefactor_per_second_at_400_C": 18.1, "arrhenius_activation_energy_eV_at_400_C": {"r²SCAN+rVV10": 3.53, "rev-vdW-DF2": 2.6, "optB88-vdW": 2.94}, "log10_rate_constant_per_second": {"r²SCAN+rVV10": [-16.0, -8.4, -3.6], "rev-vdW-DF2": [-7.0, -1.4, 2.1], "optB88-vdW": [-10.3, -3.9, 0.1], "spread": [9.0, 7.0, 5.7]}}, "log10_share_of_sites_taken_if_it_did_not_react": {"r²SCAN+rVV10": [0.0, 0.0, 0.0], "rev-vdW-DF2": [0.0, 0.0, 0.0], "optB88-vdW": [0.0, 0.0, 0.0], "spread": [0.0, 0.0, 0.0]}}, "reactions": [{"equation": "MoCl₅ → MoCl₄* + Cl*"}, {"equation": "MoCl₅ → its products* (Mo–Cl parted)", "note": "No barrier was found on the path to its product, so its rate is an upper limit.", "vibrations": "estimated", "log10_chance_that_a_colliding_molecule_reacts_before_it_leaves": {"r²SCAN+rVV10": [0.0, 0.0, 0.0], "rev-vdW-DF2": [0.0, 0.0, 0.0], "optB88-vdW": [0.0, 0.0, 0.0], "spread": [0.0, 0.0, 0.0]}, "log10_rate_per_site_per_second_if_it_were_the_only_reaction": {"r²SCAN+rVV10": [4.1, 4.1, 4.0], "rev-vdW-DF2": [4.1, 4.1, 4.0], "optB88-vdW": [4.1, 4.1, 4.0], "spread": [0.0, 0.0, 0.0]}}]}}, "on_the_layer_with_one_molecule_missing": {"doubts": ["Some of these results are doubtful; see the notes after them."], "the_layer_alone": {"room_above_the_roomiest_site_Å": 4.7, "work_function_eV": 3.11, "dipole_e_Å": 1.49}, "binding": {"doubts": ["Some of these results are doubtful; see the notes after them."], "value": {"quantity": "adsorption energy of the whole precursor, which is negative where it binds", "eV": {"r²SCAN+rVV10": -7.26, "optB88-vdW": -6.74, "rev-vdW-DF2": -6.74}, "agreement": "The slab's 3 methods with dispersion agree on the sign, and span 0.52 eV, or 7% of r²SCAN+rVV10's value."}, "held_by": "bonding of its Mo to the face's Mo and bonding of its Cl to the face's Mo", "shortest_distances_Å": {"its Mo to the face's Mo": 2.58}, "height_of_its_Mo_above_the_undisturbed_layer's_highest_heavy_atom_Å": -3.7, "bader_charge_of_the_bound_molecule_e": -2.16, "notes": ["optB88-vdW's values are less sure, since the program warned of the bound precursor and the layer alone (density in vacuum).", "In optB88-vdW the atoms' moments differ much from r²SCAN+rVV10's in the bound precursor.", "rev-vdW-DF2's values are less sure, since the program warned of the bound precursor and the layer alone (density in vacuum).", "In rev-vdW-DF2 the atoms' moments differ much from r²SCAN+rVV10's in the bound precursor."], "notes_on_the_results": {"doubts": ["The program warned of the electronic state or energy of the bound precursor (density in vacuum)."]}}, "reactions": [{"sort": "scission of its Mo–Cl bond", "equation": "MoCl₅ → MoCl₄* + Cl*", "outcome": "Its products didn't keep their bonds as DFT relaxed them."}, {"sort": "the reaction of a pose as DFT relaxed it", "equation": "MoCl₅ → its products* (Mo–Cl parted)", "outcome": "A pose that the learned potential had reached from the gas, with springs keeping the precursor whole, reacted as DFT relaxed it. No barrier before that pose was searched for.", "doubts": ["Some of these results are doubtful; see the notes after them."], "values": [{"quantity": "reaction energy with all the products on the surface, from the layer and the gas apart", "eV": {"r²SCAN+rVV10": -7.71, "optB88-vdW": -7.06, "rev-vdW-DF2": -7.11}, "agreement": "The slab's 3 methods with dispersion agree on the sign, and span 0.65 eV, or 8% of r²SCAN+rVV10's value."}], "notes": ["optB88-vdW's values are less sure, since the program warned of the products on the surface and the layer alone (density in vacuum).", "rev-vdW-DF2's values are less sure, since the program warned of the products on the surface and the layer alone (density in vacuum)."], "states": [{"state": "the products on the surface", "energy_eV": -7.71, "height_of_its_Mo_above_the_undisturbed_layer's_highest_heavy_atom_Å": -3.9, "bonded_neighbours_Å": {"Mo149": "Cl153 2.38, Cl151 2.46, Cl154 2.54, Cl150 2.56, Mo81 2.51, Mo77 2.67, Mo76 2.75, Mo82 3.10"}, "bader_charges_e": {"Mo149": 0.86}, "work_function_eV": 3.54, "dipole_e_Å": 1.11}], "positions_Å": {"the products on the surface": "Mo72 7.62 -1.03 12.60; Mo75 5.81 3.87 12.58; Mo76 5.20 1.05 12.80; Mo77 4.98 -1.63 12.70; Mo78 4.55 -4.37 12.59; Mo80 3.01 3.23 12.64; Mo81 2.58 0.58 12.62; Mo82 2.29 -2.20 12.64; Mo86 0.03 0.00 12.60; Mo149 3.72 -0.34 14.66; Cl150 1.23 0.18 14.88; Cl151 3.73 -2.80 14.73; Cl152 4.68 2.98 14.57; Cl153 3.85 0.58 16.85; Cl154 6.26 -0.46 14.80"}, "notes_on_the_results": {"doubts": ["The program warned of the electronic state or energy of the products on the surface (density in vacuum)."]}}], "not_searched": ["No further reaction was searched, since in the learned potential the precursor reacts freely with the face itself."], "note_on_the_rates": "The bound precursor hardly leaves at these temperatures, so its metal is taken up however slowly it then reacts.", "rates": {"celsius": [250, 400, 550], "gas_pressure_Pa": 10, "log10_collisions_with_a_site_per_second": [4.1, 4.1, 4.0], "the_whole_molecule": {"vibrations": "estimated", "entropy_of_adsorption_J_per_mol_K_at_400_C_and_1_bar": -195, "desorption": {"log10_prefactor_per_second_at_400_C": 18.1, "arrhenius_activation_energy_eV_at_400_C": {"r²SCAN+rVV10": 7.12, "rev-vdW-DF2": 6.6, "optB88-vdW": 6.6}, "log10_rate_constant_per_second": {"r²SCAN+rVV10": [-50.6, -35.3, -25.6], "rev-vdW-DF2": [-45.5, -31.3, -22.4], "optB88-vdW": [-45.6, -31.4, -22.4], "spread": [5.1, 4.0, 3.2]}}, "log10_share_of_sites_taken_if_it_did_not_react": {"r²SCAN+rVV10": [0.0, 0.0, 0.0], "rev-vdW-DF2": [0.0, 0.0, 0.0], "optB88-vdW": [0.0, 0.0, 0.0], "spread": [0.0, 0.0, 0.0]}}, "reactions": [{"equation": "MoCl₅ → its products* (Mo–Cl parted)", "note": "No barrier was found on the path to its product, so its rate is an upper limit.", "vibrations": "estimated", "log10_chance_that_a_colliding_molecule_reacts_before_it_leaves": {"r²SCAN+rVV10": [0.0, 0.0, 0.0], "rev-vdW-DF2": [0.0, 0.0, 0.0], "optB88-vdW": [0.0, 0.0, 0.0], "spread": [0.0, 0.0, 0.0]}, "log10_rate_per_site_per_second": {"r²SCAN+rVV10": [4.1, 4.1, 4.0], "rev-vdW-DF2": [4.1, 4.1, 4.0], "optB88-vdW": [4.1, 4.1, 4.0], "spread": [0.0, 0.0, 0.0]}}]}, "notes_on_the_results": {"doubts": ["The program warned of the electronic state or energy of the layer alone (density in vacuum)."]}}, "run_times": ["annealing of the layer with the learned potential PET-MAD and D3(BJ), 2 runs (148 to 178 atoms): 337 to 421 s each on 16 vCPUs (Intel Xeon).", "search for the precursor's poses on the layer with the learned potential PET-MAD and D3(BJ), 2 runs (154 to 184 atoms): 608 to 738 s each on 16 vCPUs (Intel Xeon).", "search for the precursor's reaction in the layer with the learned potential PET-MAD and D3(BJ), 2 runs (154 to 184 atoms): 2,187 to 2,664 s each on 16 vCPUs (Intel Xeon).", "r²SCAN+rVV10 relaxation of a molecule in the DFT code, with the learned potential PET-MAD choosing the steps (6 atoms): 102 s on 8 vCPUs (AMD EPYC).", "r²SCAN+rVV10 single point of a molecule in the DFT code, with a search for lower electronic states (6 atoms): 49 s on 8 vCPUs (AMD EPYC).", "r²SCAN+rVV10 relaxation, with the learned potential PET-MAD choosing the steps, 9 runs (154 to 184 atoms): 562 to 2,315 s each on 32 vCPUs (AMD EPYC, Intel Xeon).", "anneals by molecular dynamics, and relaxations with a learned potential, and not DFT, 4 runs (154 to 184 atoms): 51 to 144 s each on one shared H100.", "r²SCAN+rVV10 single point, with a search for lower electronic states, 8 runs (154 to 184 atoms): 411 to 764 s each on 32 vCPUs (Intel Xeon).", "r²SCAN+rVV10 relaxation, with the learned potential PET-MAD choosing the steps, 2 runs (148 to 178 atoms): 74 to 75 s each on 16 vCPUs (AMD EPYC).", "r²SCAN+rVV10 single point, with a search for lower electronic states, 2 runs (148 to 178 atoms): 792 to 1,415 s each on 16 vCPUs (AMD EPYC).", "r²SCAN+rVV10 search for a saddle in the DFT code, with the learned potential PET-MAD choosing the steps, 4 runs (154 to 184 atoms): 1,458 to 5,632 s each on 32 vCPUs (AMD EPYC, Intel Xeon).", "rev-vdW-DF2 single point, with a search for lower electronic states, 7 runs (148 to 184 atoms): 393 to 899 s each on 16 vCPUs (AMD EPYC).", "optB88-vdW single point, with a search for lower electronic states, 7 runs (148 to 184 atoms): 459 to 1,163 s each on 16 vCPUs (AMD EPYC, Intel Xeon).", "rev-vdW-DF2 single point of a molecule in the DFT code, with a search for lower electronic states (6 atoms): 35 s on 8 vCPUs (AMD EPYC).", "optB88-vdW single point of a molecule in the DFT code, with a search for lower electronic states (6 atoms): 52 s on 8 vCPUs (AMD EPYC).", "rev-vdW-DF2 single point, with a search for lower electronic states, 3 runs (154 to 184 atoms): 172 to 571 s each on 32 vCPUs (AMD EPYC, Intel Xeon).", "optB88-vdW single point, with a search for lower electronic states, 3 runs (154 to 184 atoms): 220 to 708 s each on 32 vCPUs (AMD EPYC, Intel Xeon)."]}